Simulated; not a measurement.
{"formula": "BaAuZn2", "space_group": "R3m", "property": "Bader charges", "method": {"name": "r²SCAN, with Bader's analysis of the density", "program": "our DFT code", "known_error": "In our tests on over 100 crystals, our DFT code's and VASP's mean charges of an element differed by 0.01 e in the median, and by about 0.3 e at most, in perchlorates, where our DFT code's match a calculation with all the electrons."}, "notes": ["Sites are numbered by element in the order of the structure's list, and are given only where an element's atoms differ by 0.05 e or more.", "A Bader charge is not an oxidation state: in a salt it's usually smaller, and in an alloy it also counts how the atoms share the space.", "Our own script averages the atoms' charges, and gives any maximum of the density on a bond between two like atoms of a non-metal or metalloid to those atoms.", "Electrons between the atoms, as in an electride, count as an atom's unless the density has a maximum there.", "The values leave out spin–orbit coupling."], "structure": {"cell": {"a": 4.497, "c": 17.327}, "sites": [["Ba", "3a", 0, 0, 0], ["Au", "3a", 0, 0, 0.1938], ["Zn", "3a", 0, 0, 0.5071], ["Zn", "3a", 0, 0, 0.8098]], "relaxed_in": "r²SCAN", "starting_structure": "a calculated one from the Alexandria database"}, "values": {"mean_charges_e": {"Ba": 1.24, "Au": -1.17, "Zn": -0.03}, "charges_of_unlike_sites_e": {"Zn1": 0.08, "Zn2": -0.15}, "mean_basin_volumes_Å3": {"Ba": 31.0, "Au": 29.3, "Zn": 20.4}}, "ground_state": {"method": "r²SCAN", "program": "our DFT code", "energy_above_hull_meV_per_atom": 53, "magnetic_order": "none"}, "run_times": {"this_property": ["Our DFT code, r²SCAN single point with Bader charges (4 atoms, 2,560 k-points): 40 s on 4 vCPUs (Intel Xeon)."]}}